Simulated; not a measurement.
{"formula": "LaCu2AlSn", "space_group": "P4/nmm", "property": "Mössbauer parameters", "of": {"nucleus": "119Sn"}, "method": {"name": "r²SCAN", "program": "dft", "known_error": "In our tests its isomer shifts missed 27 measured ones by 0.12 mm/s on average, and its splittings were typically a quarter off, and too large for tin(II)."}, "notes": ["The parameters are for atoms at rest. Velocities are for the γ ray of 23.87 keV. The splitting has the sign of eQVzz, for the excited level's tabulated quadrupole moment Q of −132 mb (Stone, IAEA, INDC(NDS)-0833, 2021).", "The isomer shift is against CaSnO₃ or SnO₂, from the density at the nucleus by a straight line that is fitted to the measured shifts of 27 sites. How well it ranks similar crystals hasn't been tested.", "Spin–orbit coupling is left out, which can move the gradients at and beside Sn. In our tests it moved some heavy elements' by next to nothing, and Bi's in Bi₂Se₃ by over half."], "structure": {"origin_choice": 2, "cell": {"a": 4.367, "c": 10.48}, "sites": [["La", "2c", 0.25, 0.25, 0.253], ["Cu", "2a", 0.75, 0.25, 0], ["Cu", "2c", 0.25, 0.25, 0.6174], ["Al", "2b", 0.75, 0.25, 0.5], ["Sn", "2c", 0.25, 0.25, 0.8644]], "relaxed_in": "r²SCAN", "starting_structure": "a calculated one from the Open Quantum Materials Database"}, "values": {"sites": {"Sn": {"isomer_shift_mm_per_s": 1.77, "quadrupole_splitting_mm_per_s": -0.49, "Vzz_1e21_V_per_m2": 5.96, "asymmetry": 0, "Vzz_axis": "along c (towards a neighbouring Cu)"}}}, "ground_state": {"method": "r²SCAN", "program": "dft", "energy_above_hull_meV_per_atom": 41, "magnetic_order": "none"}, "notes_on_the_results": {"notes": ["By Löwdin's projections, Sn's valence shell holds 1.43 s and 3.26 p electrons, of which the p orbital along the axis of Vzz holds 1.05 electrons, and the two across it 1.10 each on average. These counts move charge from anions to cations, so they compare only between sites with like neighbours, and to about 0.03 electron. In our tests an imbalance of under 0.2 electron followed the gradient poorly. In a few test crystals an s electron was worth about +3.6 mm/s of shift, and a p electron −0.4."]}, "run_times": {"this_property": ["r²SCAN single point with electric field gradients, 2 runs (10 atoms): 12 s (968 k-points) and 17 s (1,960 k-points) on 16 vCPUs (AMD EPYC).", "r²SCAN single point (10 atoms, 432 k-points): 28 s on 4 vCPUs (AMD EPYC).", "Together these used 9.6 vCPU-minutes."]}}